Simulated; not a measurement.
{"formula": "BaCu2Se2", "space_group": "Pnma", "property": "point defect", "of": {"defect": "Ba vacancy"}, "method": {"name": "r²SCAN supercell at one k-point, searched from several starting structures in PBEsol, corrected for its size, and set against HSE06's band edges", "program": "VASP 6.6.1, with our DFT code for the band edges and the permittivity, and pydefect 0.10.1 for the correction"}, "notes": ["Charges from +2 to −2 were calculated, in a supercell of 60 atoms whose images lie 9.6 Å apart. There, at one mean-value k-point, away from Γ, VASP relaxed 20 defect structures with PBEsol, and then, with r²SCAN, the best at each charge that the defect held. A relaxation stops, often at its first step in the second functional, once it is predicted to gain under 4 meV more in the first or 8 meV in the second, and that gain is counted. One that runs out of steps may have up to 50 meV left. The size correction (after Kumagai and Oba) uses a static permittivity of 15.8 to 17.5 by axis.", "At a charge of 0 or above, the vacancy's holes can bond the anions around it in many ways. So further starting structures brought those anions together, or moved one towards the empty site. The most promising new structures, if any, were also relaxed in r²SCAN, and count where it finds them clearly lower. A still lower one isn't ruled out.", "The remaining notes are on the crystal's structure and ground state.", "r²SCAN puts Cu's and Ag's filled d levels too high, so such a compound's gap is typically 0.6 to 1.1 eV too narrow, and can close."], "values": {"host_band_gap_eV": 1.69, "stable_charges": [0, -1, -2], "transition_levels": [{"charges": "0/-1", "above_valence_band_eV": 0.03, "below_conduction_band_eV": 1.66, "kind": "shallow acceptor"}, {"charges": "-1/-2", "above_valence_band_eV": 0.1, "below_conduction_band_eV": 1.59, "kind": "shallow acceptor"}], "formation_energy_with_fermi_level_at_valence_band_top_eV": {"0": 1.19, "-1": 1.21, "-2": 1.31}, "formation_energy_with_fermi_level_in_mid_gap_eV": -0.38, "growth_for_these_energies": {"favours_the_defect": "most", "chemical_potentials_from_elements_at_0_K_eV": {"Ba": -4.3}, "in_equilibrium_with": ["elemental Cu", "solid BaSe from the Materials Project", "solid Cu₃Se₂ from the Materials Project"]}}, "structure": {"cell": {"a": 9.576, "b": 4.198, "c": 10.783}, "sites": [["Ba", "4c", 0.2414, 0.25, 0.1772], ["Cu", "4c", 0.0555, 0.25, 0.8885], ["Cu", "4c", 0.0783, 0.25, 0.4572], ["Se", "4c", 0.341, 0.25, 0.4608], ["Se", "4c", 0.4788, 0.25, 0.8309]], "relaxed_in": "r²SCAN", "starting_structure": "a measured one from the Crystallography Open Database"}, "ground_state": {"method": "r²SCAN", "program": "our DFT code", "energy_above_hull_meV_per_atom": 1, "magnetic_order": "none"}, "notes_on_the_results": {"notes": ["Aligned by the mean electrostatic potential, HSE06's valence-band top lies 0.58 eV below r²SCAN's, and its conduction-band bottom 0.12 eV above r²SCAN's, whose gap is 0.98 eV with the supercell's settings. Unless it is said below, a deep level stays put while those edges move, so its depth changes by that edge's shift.", "The level (0/−1) is shallow: no deeper state of its hole was found by a search that began in PBEsol, and a hydrogen-like model with a calculated band mass of 0.51 free-electron masses binds it by roughly 0.025 eV. The level (−1/−2) is shallow: no deeper state of its hole was found by a search that began in PBEsol, and a hydrogen-like model with a calculated band mass of 0.51 free-electron masses binds it by roughly 0.1 eV.", "At a charge of −2, its 7 nearest Se (at first 3.20 to 3.41 Å away) move by under 0.05 Å on average, and its 9 nearest Cu (at first 3.40 to 3.66 Å away) move about 0.1 Å inwards.", "With the Fermi level less than 1.03 eV below the conduction-band bottom its energy is below zero, so it would form until it had pushed the Fermi level back.", "The remaining notes are on the crystal's structure and ground state.", "An estimate puts this formula's other structure higher. It rests on a stored DFT result in our DFT code's r²SCAN+D3, shifted by a fit to the scale of our DFT code's r²SCAN. Only the shift depends on a structure that a learned potential relaxed."], "on_the_method": {"known_error": "This sort of defect wasn't checked systematically, but donors' levels deeper than 0.1 eV were 0.4 eV from measured ones on average, and anion vacancies' 0.6 eV; formation energies were 0.5 eV off for Schottky and Frenkel pairs, nearly all in halides, and a like calculation of neutral oxygen vacancies was 0.8 eV off."}}, "run_times": {"this_property": ["Our DFT code, r²SCAN single point (20 atoms, 24 k-points): 17 s on 4 vCPUs (AMD EPYC).", "Our DFT code, HSE06 single point (20 atoms, 63 k-points): 2.5 min on 32 vCPUs (AMD EPYC).", "Our DFT code, r²SCAN single point with band energies (20 atoms, 63 k-points, bands at 4 k-points): 33 s on 4 vCPUs (AMD EPYC).", "Our DFT code, r²SCAN DFPT Γ-point phonons, permittivity and Born charges with their ground state (20 atoms, 60 k-points, 220-point k-mesh for the density and further k-points of its own for the field's response): 11 min on 16 vCPUs (AMD EPYC).", "pydefect, finite-size charge corrections, 8 runs: 2 to 3 s each on 4 vCPUs, summing to 20 s.", "Its runs, timed or not, include those on the perfect crystal, and any on an element, but not those behind its hull of competing phases."]}}